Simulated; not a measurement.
{"formula": "ZrP2O7", "space_group": "P2_1/c", "property": "electric field gradients and quadrupole couplings", "method": {"name": "r²SCAN", "program": "dft", "known_error": "In our tests on 74 crystals, 83 quadrupole couplings of various elements lay typically 10% from the measured ones, and within 25% four times in five, though small ones can be far off."}, "notes": ["The gradients are for atoms at rest. Vzz is the tensor's principal value of largest size. A coupling is the size of eQVzz/h, for the isotope's tabulated quadrupole moment Q (Stone, IAEA, INDC(NDS)-0833, 2021). A site's number counts its element's sites in the structure's order.", "The remaining notes are on the crystal's structure and ground state.", "The gap in r²SCAN is typically 20 to 30% too narrow, by our tests."], "values": {"sites": {"Zr": {"Vzz_1e21_V_per_m2": -1.46, "asymmetry": 0.72, "isotope": "91Zr", "quadrupole_coupling_size_MHz": 6.21, "highest_NQR_line_MHz": 1.72}, "P1": {"Vzz_1e21_V_per_m2": 4.26, "asymmetry": 0.04}, "P2": {"Vzz_1e21_V_per_m2": 4.43, "asymmetry": 0.12}, "O1": {"Vzz_1e21_V_per_m2": 9.54, "asymmetry": 0.06, "Vzz_axis": "towards a neighbouring P", "isotope": "17O", "quadrupole_coupling_size_MHz": 5.9, "highest_NQR_line_MHz": 1.77}, "O2": {"Vzz_1e21_V_per_m2": 9.44, "asymmetry": 0.07, "Vzz_axis": "towards a neighbouring P", "isotope": "17O", "quadrupole_coupling_size_MHz": 5.84, "highest_NQR_line_MHz": 1.75}, "O3": {"Vzz_1e21_V_per_m2": 9.36, "asymmetry": 0.07, "Vzz_axis": "towards a neighbouring P", "isotope": "17O", "quadrupole_coupling_size_MHz": 5.8, "highest_NQR_line_MHz": 1.74}, "O4": {"Vzz_1e21_V_per_m2": 9.17, "asymmetry": 0.19, "Vzz_axis": "towards a neighbouring P", "isotope": "17O", "quadrupole_coupling_size_MHz": 5.68, "highest_NQR_line_MHz": 1.69}, "O5": {"Vzz_1e21_V_per_m2": 13.7, "asymmetry": 0.41, "Vzz_axis": "at 23° to its shortest bond (to P)", "isotope": "17O", "quadrupole_coupling_size_MHz": 8.49, "highest_NQR_line_MHz": 2.47}, "O6": {"Vzz_1e21_V_per_m2": 9.55, "asymmetry": 0.04, "Vzz_axis": "towards a neighbouring P", "isotope": "17O", "quadrupole_coupling_size_MHz": 5.91, "highest_NQR_line_MHz": 1.77}, "O7": {"Vzz_1e21_V_per_m2": 9.26, "asymmetry": 0.11, "Vzz_axis": "towards a neighbouring P", "isotope": "17O", "quadrupole_coupling_size_MHz": 5.73, "highest_NQR_line_MHz": 1.72}}}, "structure": {"cell": {"a": 5.395, "b": 12.937, "c": 10.161, "beta": 122.13}, "sites": [["Zr", "4e", 0.0988, 0.1486, 0.3401], ["P", "4e", 0.3179, 0.6891, 0.5688], ["P", "4e", 0.4273, 0.0268, 0.6947], ["O", "4e", 0.1191, 0.6757, 0.3952], ["O", "4e", 0.1762, 0.7467, 0.1359], ["O", "4e", 0.1801, 0.5252, 0.1986], ["O", "4e", 0.3203, 0.1144, 0.5779], ["O", "4e", 0.36, 0.5751, 0.6367], ["O", "4e", 0.3852, 0.0502, 0.3259], ["O", "4e", 0.3831, 0.2297, 0.8848]], "relaxed_in": "r²SCAN", "starting_structure": "a guess, made by putting other elements into another crystal's structure, and relaxing or resizing it with learned potentials"}, "ground_state": {"method": "r²SCAN", "program": "dft", "energy_above_hull_meV_per_atom": 0, "magnetic_order": "none"}, "notes_on_the_results": {"notes": ["By Löwdin's projections, O1's p orbital along the axis of Vzz holds 1.55 electrons, and the two across it 1.78 each on average; O5's p orbital along the axis of Vzz holds 1.48 electrons, and the two across it 1.81 each on average; O6's p orbital along the axis of Vzz holds 1.55 electrons, and the two across it 1.78 each on average. These counts move charge from anions to cations, so they compare only between sites with like neighbours, and to about 0.03 electron. In our tests such counts followed large changes of a gradient, but not always those of about 10%."]}, "run_times": {"this_property": ["r²SCAN single point with electric field gradients (40 atoms, 60 k-points): 15 s on 16 vCPUs (AMD EPYC).", "r²SCAN single point (40 atoms, 60 k-points): 28 s on 16 vCPUs (AMD EPYC).", "Together these used 11 vCPU-minutes."]}}